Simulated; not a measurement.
{"subject": "Diffusion of Ge in place of Ru, with one Ru vacancy, along the Σ5 (310)[001] symmetric tilt boundary of RuAl (CsCl type)", "series": ["Vacancies, alone or with a guest, diffusing along the Σ5 (310)[001] symmetric tilt boundary of RuAl (CsCl type), in which the moving element changes", "Diffusion of Ge in place of Ru, with one Ru vacancy, along grain boundaries of RuAl (CsCl type), in which the boundary changes"], "method": "Plane-wave PAW r²SCAN, at a cutoff of 450 eV, with no spin–orbit coupling, zero-point energy, tunnelling or entropy. The periodic cell has 156 sites and one defect, 8.9 Å from its images. Its size is fixed, as are the atoms at its second boundary, 12.5 Å away. The perfect crystal's cell has 128 sites, and meshes that are about as dense. The perfect crystal's lowest form was also relaxed in r²SCAN in a cell of 432 sites. That changes its lowest energy by -0.12 eV in r²SCAN, and the segregation energies count from there. PBEsol and RPBE take r²SCAN's change. The perfect crystal's barriers are still the smaller cell's. A learned potential proposed the defect's forms and the hops between them, some of several atoms at once, within about 4.5 Å of the boundary. An optimiser of ours then relaxed on r²SCAN's forces the forms that might be lowest, and the forms and saddles of the lowest routes, aiming at 0.03 eV/Å, on 4 k-points and with a Gaussian smearing of 0.25 eV. Those runs had no spin. It passed by those of the host's hops that the potential, corrected by the case's DFT results, put about 0.3 eV or more under their route's top. Hops in which atoms pass from site to site in a ring round the cell, or that take an antisite about half its width from the rest of the defect, were left out. Each relaxed hop was traced from end to end, in steps that move no atom by more than about 1 Å, so a short one may have no points but its ends and its top. No frequencies were calculated. Each energy is a single point on 26 k-points, with a search for lower electronic states, extrapolated from a smearing of 0.15 eV. There the program solves a few k-points and interpolates to the rest, and the search's trials take a coarser mesh. The other methods are such single points on r²SCAN's deciding structures, on 26 k-points, scaled to their own volume of RuAl: PBEsol (360 eV, lengths × 0.9975) and RPBE (360 eV, lengths × 1.0131). Lengths, charges and moments are r²SCAN's. A route is a chain of hops that carries Ge on without end, at least partly along the named direction, and its migration barrier is its highest point over that defect's lowest form. A guest and its vacancy or extra atom travel together, within about half the cell's width, so routes on which they part are left out. Of the host's atoms only Ru was sent from site to site, so forms and routes with antisites weren't sought, though any that turned up count. They could raise or lower the barrier. Each migration barrier counts from the lowest state in its own cell, so where the boundary binds the mover it can have a higher one than the crystal and still carry more.", "known_errors": "In random cases without a gap, a second search, twice as hard and on another potential, changed the easiest direction's value by 0.03 eV on average (2% of the mean value), and by over 0.1 eV in 4 of 32, and the other direction's by 0.02 eV on average (1% of the mean value), and by over 0.1 eV in 3 of 32. In tests, mostly of metals' grain boundaries, a new search in a cell of about twice the area changed the easiest direction's value by 0.15 eV on average (8% of the mean value), and by over 0.1 eV in 7 of 12, and the other direction's by 0.13 eV on average (6% of the mean value), and by over 0.1 eV in 3 of 11. One ordered boundary or interface at 0 K isn't a real one, which is more disordered and has many routes. ", "lab_check": "Too few measurements could be compared to pass or fail our migration barriers in conducting compounds. The mean error of r²SCAN was 1.56 eV for 3 loosely measured activation energies of guests in films of TiN (205% of their size, with all of ours too high). Such measurements disagree widely, and a film may have open gaps between its grains.", "clean_boundary": {"method": "r²SCAN", "crystal": "CsCl type", "sigma": 5, "disorientation_deg": 36.87, "energy_J_m2": 1.424, "excess_volume_A": 0.25, "work_of_separation_J_m2": 3.66, "roomiest_hole_radius_A": 2.05, "roomiest_hole_radius_in_the_bulk_A": 1.67, "repeat_in_coincidence_cells": 1, "found_by": "A search of 759 trials on interatomic potentials, ranked by the learned PET-MAD, varied the grains' slide, the boundary's number of atoms and its repeat, at the crystal's composition. r²SCAN relaxed the lowest candidates, and this is the lowest of those that ended soundly, or the simplest that ties with it."}, "doubts": ["Some of these results are doubtful; see the notes after them."], "structures": {"of": "Ge in place of Ru, with one Ru vacancy, at the boundary, relaxed in r²SCAN", "cell_A": [[8.9491, 0.0, 0.0], [0.0, 9.4332, 0.0], [0.0, 0.0, 25.0331]], "boundary_at_z_A": 12.52, "symbols": "Al Al Al Al Al Al Al Al Al Al Al Al Ru Ru Ru Ru Ru Ru Ru Ru Ru Ru Ru Ru Al Al Al Al Al Al Al Al Al Al Al Al Al Al Al Al Al Al Al Al Al Al Al Al Al Al Al Al Al Al Al Al Al Al Al Al Al Al Al Al Al Al Al Al Al Al Al Al Al Al Al Al Al Al Al Al Al Al Al Al Al Al Al Al Al Al Ru Ru Ru Ru Ru Ru Ru Ru Ru Ru Ru Ru Ru Ru Ru Ru Ru Ru Ru Ru Ru Ru Ru Ru Ru Ru Ru Ru Ru Ru Ru Ru Ru Ru Ru Ru Ru Ru Ru Ru Ru Ru Ru Ru Ru Ru Ru Ru Ru Ru Ru Ru Ru Ru Ru Ru Ru Ru Ru Ru Ru Ru Ru Ru Ge", "lowest_form_A": [[0.0, 4.1, 0.86], [0.0, 0.98, 1.96], [0.0, 8.63, 23.53], [0.0, 1.79, 24.47], [2.98, 4.1, 0.86], [2.98, 0.98, 1.96], [2.98, 8.63, 23.53], [2.98, 1.79, 24.47], [5.97, 4.1, 0.86], [5.97, 0.98, 1.96], [5.97, 8.63, 23.53], [5.97, 1.79, 24.47], [1.49, 8.68, 0.61], [1.49, 5.92, 1.69], [1.49, 3.82, 23.87], [0.0, 6.54, 24.73], [4.47, 8.68, 0.61], [4.47, 5.92, 1.69], [4.47, 3.82, 23.87], [2.98, 6.54, 24.73], [7.46, 8.68, 0.61], [7.46, 5.92, 1.69], [7.46, 3.82, 23.87], [5.97, 6.54, 24.73], [0.0, 7.76, 2.64], [0.0, 4.83, 3.63], [0.0, 2.06, 4.55], [0.01, 8.6, 5.56], [0.03, 5.83, 6.41], [0.01, 2.97, 7.44], [0.01, 0.21, 8.35], [0.02, 6.7, 9.34], [-0.13, 4.02, 10.14], [-0.15, 0.99, 11.12], [0.01, 7.78, 11.99], [-0.03, 5.28, 13.31], [0.01, 8.35, 14.52], [-0.0, 1.6, 15.04], [0.0, 4.55, 16.11], [0.01, 7.33, 17.06], [0.0, 0.84, 18.07], [0.0, 3.58, 18.86], [-0.0, 6.5, 19.89], [0.0, 9.29, 20.82], [0.0, 2.81, 21.81], [0.0, 5.47, 22.52], [2.98, 7.76, 2.64], [2.98, 4.83, 3.63], [2.98, 2.06, 4.55], [2.98, 8.6, 5.56], [2.96, 5.83, 6.41], [2.98, 2.97, 7.44], [2.97, 0.21, 8.35], [2.96, 6.7, 9.34], [3.12, 4.02, 10.14], [3.14, 0.99, 11.12], [2.98, 7.78, 11.99], [3.02, 5.28, 13.31], [2.97, 8.35, 14.52], [2.99, 1.59, 15.04], [2.99, 4.55, 16.11], [2.98, 7.33, 17.06], [2.99, 0.84, 18.06], [2.98, 3.58, 18.85], [2.99, 6.5, 19.89], [2.98, 9.29, 20.82], [2.98, 2.81, 21.81], [2.98, 5.47, 22.52], [5.97, 7.76, 2.64], [5.97, 4.83, 3.63], [5.97, 2.06, 4.55], [5.97, 8.6, 5.56], [5.97, 5.85, 6.38], [5.97, 2.97, 7.38], [5.97, 0.17, 8.3], [5.97, 6.71, 9.3], [5.97, 4.04, 10.05], [5.97, 0.89, 11.03], [5.97, 7.8, 11.99], [5.97, 5.32, 13.34], [5.97, 8.33, 14.54], [5.97, 1.57, 15.04], [5.97, 4.51, 16.04], [5.97, 7.33, 17.07], [5.97, 0.82, 18.07], [5.97, 3.58, 18.86], [5.97, 6.5, 19.89], [5.97, 9.29, 20.82], [5.97, 2.81, 21.81], [5.97, 5.47, 22.52], [1.49, 2.97, 2.56], [1.49, 0.12, 3.7], [1.49, 6.74, 4.51], [1.49, 3.91, 5.52], [1.49, 1.1, 6.46], [1.49, 7.7, 7.44], [1.49, 4.87, 8.35], [1.49, 2.14, 9.54], [1.49, 8.65, 10.23], [1.49, 5.69, 11.36], [1.49, 0.48, 13.07], [1.49, 6.39, 15.04], [1.49, 9.29, 16.22], [1.49, 2.63, 16.96], [1.49, 5.49, 17.99], [1.49, 8.34, 18.95], [1.49, 1.77, 19.92], [1.49, 4.58, 20.74], [1.49, 7.43, 21.86], [1.49, 0.94, 22.7], [4.47, 2.97, 2.56], [4.47, 0.12, 3.69], [4.47, 6.74, 4.5], [4.47, 3.92, 5.51], [4.47, 1.1, 6.44], [4.46, 7.68, 7.42], [4.47, 4.91, 8.26], [4.51, 2.06, 9.32], [4.47, 8.58, 10.17], [4.51, 5.78, 11.33], [1.49, 3.52, 14.22], [4.51, 0.37, 13.12], [4.46, 3.44, 14.14], [4.47, 6.38, 15.06], [4.47, 9.27, 16.22], [4.49, 2.64, 16.95], [4.48, 5.48, 17.97], [4.47, 8.34, 18.95], [4.47, 1.77, 19.92], [4.47, 4.58, 20.74], [4.47, 7.43, 21.87], [4.47, 0.94, 22.7], [7.46, 2.97, 2.56], [7.46, 0.12, 3.69], [7.46, 6.74, 4.5], [7.46, 3.92, 5.51], [7.47, 1.1, 6.44], [7.47, 7.68, 7.42], [7.46, 4.91, 8.26], [7.43, 2.06, 9.32], [7.47, 8.58, 10.17], [7.43, 5.78, 11.33], [5.97, 2.95, 12.24], [7.42, 0.37, 13.12], [7.48, 3.44, 14.14], [7.46, 6.38, 15.06], [7.46, 9.27, 16.22], [7.45, 2.64, 16.95], [7.45, 5.48, 17.97], [7.46, 8.34, 18.95], [7.46, 1.77, 19.92], [7.46, 4.58, 20.74], [7.46, 7.43, 21.87], [7.46, 0.94, 22.7], [1.49, 2.85, 11.98]], "top_of_the_easiest_route_A": [[0.0, 4.1, 0.86], [0.0, 0.98, 1.96], [0.0, 8.63, 23.53], [0.0, 1.79, 24.47], [2.98, 4.1, 0.86], [2.98, 0.98, 1.96], [2.98, 8.63, 23.53], [2.98, 1.79, 24.47], [5.97, 4.1, 0.86], [5.97, 0.98, 1.96], [5.97, 8.63, 23.53], [5.97, 1.79, 24.47], [1.49, 8.68, 0.61], [1.49, 5.92, 1.69], [1.49, 3.82, 23.87], [0.0, 6.54, 24.73], [4.47, 8.68, 0.61], [4.47, 5.92, 1.69], [4.47, 3.82, 23.87], [2.98, 6.54, 24.73], [7.46, 8.68, 0.61], [7.46, 5.92, 1.69], [7.46, 3.82, 23.87], [5.97, 6.54, 24.73], [-0.0, 7.75, 2.64], [-0.0, 4.82, 3.63], [-0.0, 2.03, 4.55], [-0.0, 8.56, 5.56], [0.0, 5.79, 6.39], [-0.01, 2.91, 7.4], [-0.0, 0.12, 8.31], [0.02, 6.62, 9.33], [-0.0, 3.92, 10.12], [0.0, 0.9, 11.04], [0.05, 7.72, 11.96], [-0.19, 5.39, 13.34], [-0.04, 8.37, 14.5], [0.08, 1.67, 14.97], [0.02, 4.61, 16.16], [0.03, 7.4, 17.07], [0.02, 0.87, 18.03], [0.01, 3.59, 18.85], [0.01, 6.57, 19.94], [0.0, 9.32, 20.81], [0.0, 2.82, 21.8], [0.0, 5.48, 22.53], [2.98, 7.75, 2.64], [2.98, 4.81, 3.63], [2.98, 2.04, 4.54], [2.98, 8.56, 5.56], [2.97, 5.79, 6.39], [2.98, 2.91, 7.4], [2.98, 0.13, 8.31], [2.97, 6.61, 9.34], [2.96, 3.92, 10.09], [2.95, 0.86, 11.06], [3.0, 7.63, 12.02], [1.94, 4.22, 13.84], [3.01, 8.31, 14.52], [2.96, 1.59, 14.92], [2.94, 4.7, 16.3], [2.98, 7.39, 17.08], [3.0, 0.88, 18.02], [3.0, 3.61, 18.85], [2.99, 6.55, 19.92], [2.99, 9.32, 20.81], [2.99, 2.82, 21.8], [2.99, 5.48, 22.53], [5.96, 7.75, 2.64], [5.96, 4.82, 3.63], [5.96, 2.04, 4.54], [5.96, 8.56, 5.56], [5.96, 5.79, 6.4], [5.96, 2.92, 7.4], [5.96, 0.12, 8.31], [5.94, 6.63, 9.31], [5.96, 3.96, 10.04], [5.96, 0.84, 11.02], [5.92, 7.73, 11.94], [6.08, 5.45, 13.3], [5.98, 8.32, 14.49], [5.97, 1.52, 15.04], [6.05, 4.67, 16.27], [5.94, 7.39, 17.07], [5.96, 0.88, 18.02], [5.98, 3.6, 18.84], [5.97, 6.56, 19.93], [5.97, 9.32, 20.81], [5.97, 2.82, 21.8], [5.97, 5.48, 22.53], [1.49, 2.96, 2.55], [1.49, 0.1, 3.69], [1.49, 6.72, 4.5], [1.49, 3.88, 5.5], [1.49, 1.05, 6.44], [1.49, 7.62, 7.42], [1.48, 4.82, 8.3], [1.48, 2.0, 9.34], [1.5, 8.51, 10.18], [1.53, 5.57, 11.47], [0.27, 2.94, 12.42], [1.48, 0.32, 13.07], [1.48, 6.38, 15.0], [1.5, 9.33, 16.17], [1.53, 2.7, 16.89], [1.47, 5.55, 18.05], [1.5, 8.4, 18.95], [1.5, 1.8, 19.9], [1.5, 4.6, 20.75], [1.5, 7.44, 21.88], [1.49, 0.95, 22.69], [4.47, 2.96, 2.55], [4.47, 0.11, 3.69], [4.47, 6.72, 4.5], [4.47, 3.88, 5.5], [4.47, 1.05, 6.44], [4.46, 7.62, 7.42], [4.46, 4.83, 8.27], [4.46, 2.01, 9.37], [4.45, 8.52, 10.17], [4.46, 5.58, 11.39], [3.27, 2.94, 12.36], [4.51, 0.34, 13.05], [4.46, 6.29, 15.01], [4.47, 9.3, 16.17], [4.48, 2.73, 16.79], [4.49, 5.55, 18.03], [4.48, 8.39, 18.94], [4.48, 1.8, 19.89], [4.48, 4.6, 20.75], [4.48, 7.44, 21.88], [4.48, 0.96, 22.69], [7.46, 2.96, 2.55], [7.46, 0.1, 3.69], [7.46, 6.72, 4.5], [7.45, 3.88, 5.5], [7.45, 1.05, 6.44], [7.46, 7.62, 7.42], [7.47, 4.84, 8.28], [7.44, 2.0, 9.34], [7.47, 8.52, 10.18], [7.46, 5.71, 11.27], [5.84, 2.93, 12.26], [7.48, 0.66, 13.11], [7.37, 3.47, 14.22], [7.46, 6.41, 15.16], [7.47, 9.3, 16.2], [7.48, 2.68, 16.91], [7.49, 5.56, 18.07], [7.46, 8.39, 18.93], [7.46, 1.8, 19.9], [7.46, 4.6, 20.74], [7.46, 7.44, 21.87], [7.46, 0.95, 22.69], [4.52, 3.72, 14.34]]}, "notes_on_the_results": {"doubts": ["For Ge in place of Ru, with one Ru vacancy, at the boundary: in this narrow cell it can travel through its periodic image, by a closed row of displaced atoms or by leaving a part of itself behind, which is no lone defect's route. Such forms, and the hops whose proposed paths do so, were set aside. ", "For Ge in place of Ru, with one Ru vacancy, at the boundary: its route along [001] passes a form with an atom on another element's site, and such routes weren't sought systematically.", "For Ge in place of Ru, with one Ru vacancy, at the boundary: its route along [1-30] passes a form with an atom on another element's site, and such routes weren't sought systematically."]}, "run_times": ["search for forms and paths on the learned potential PET-MAD, 3 runs (155 atoms): 73 to 4,259 s each on 16 vCPUs (AMD EPYC, AMD EPYC 9755, Intel Xeon).", "r²SCAN relaxations of forms, paths and saddles in the DFT code, 19 runs (155 atoms): 8 to 139 s each on one H100.", "force constants on the learned potential PET-MAD, from which DFT's optimiser starts, 15 runs (155 atoms): 42 to 243 s each on 8 vCPUs (AMD EPYC, AMD EPYC 9755, Intel Xeon).", "search for forms and paths on the learned potential PET-MAD, 20 runs (127 to 155 atoms): 2 to 1,238 s each on 8 vCPUs (AMD EPYC, AMD EPYC 9755, Intel Xeon).", "r²SCAN single point, with a search for lower electronic states, in the DFT code, 17 runs (127 to 432 atoms): 34 to 188 s each on one H100.", "PBEsol stresses of the perfect crystal, for its lattice, in the DFT code (2 atoms): 5 s on 16 vCPUs (AMD EPYC).", "PBEsol single point, with a search for lower electronic states, in the DFT code, 6 runs (127 to 155 atoms): 18 to 26 s each on one H100.", "RPBE stresses of the perfect crystal, for its lattice, in the DFT code (2 atoms): 5 s on 16 vCPUs (AMD EPYC).", "RPBE single point, with a search for lower electronic states, in the DFT code, 6 runs (127 to 155 atoms): 19 to 26 s each on one H100.", "r²SCAN single point, with a search for lower electronic states, in the DFT code, 2 runs (128 to 156 atoms): 28 to 42 s each on one H200.", "PBEsol single point, with a search for lower electronic states, in the DFT code, 2 runs (128 to 156 atoms): 17 to 23 s each on one H200.", "RPBE single point, with a search for lower electronic states, in the DFT code, 2 runs (128 to 156 atoms): 17 to 27 s each on one H200.", "r²SCAN relaxations of forms, paths and saddles in the DFT code, 5 runs (127 atoms): 205 to 890 s each on 8 vCPUs (AMD EPYC 9755).", "r²SCAN relaxation (127 atoms): 185 s on 8 vCPUs (AMD EPYC 9755).", "r²SCAN relaxation (431 atoms): 15 s on one H100."]}